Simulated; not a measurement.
{"formula": "DyCdGa", "space_group": "P-62m", "property": "phonon-limited electrical resistivity", "method": {"name": "Harmonic phonons and their coupling to the electrons by linear response in r²SCAN, without spin–orbit coupling, and then the Boltzmann equation, whose result our own script scales to the converged plasma energy", "program": "our DFT code", "known_error": "In our tests it gave 0.35 to 1.6 times the measured resistivities of 37 compounds, and typically 0.85 times, but no crystal in those tests has 4f moments."}, "notes": ["The mesh of phonons stands for a supercell 13 Å wide. The electrons' smearing of 0.4 eV, with which the phonons were calculated, can hide a weak charge-density wave. For the sums over the Fermi surface, the phonons and their coupling were interpolated onto a much denser mesh.", "The resistivity that is given without an axis is the inverse of the conductivity's mean over directions, the mean free path is a mean too, and the plasma energy a root mean square.", "The 4f moments of Dy, which would scatter the carriers too, are left out.", "In our tests on 20 superconductors, λ in r²SCAN was typically 1.5 times the value inferred from experiment.", "The remaining notes are on the crystal's structure and ground state.", "Dy is calculated as trivalent, with its 4f electrons held in the core, so their moment and levels are left out. Its PAW file is pslibrary's, regenerated with an added f projector that was set by agreement with VASP."], "caution": "Some of these results are doubtful; see the notes after them.", "structure": {"cell": {"a": 7.196, "c": 4.373}, "sites": [["Dy", "3f", 0.4241, 0, 0], ["Cd", "3g", 0.7511, 0, 0.5], ["Ga", "1a", 0, 0, 0], ["Ga", "2d", "1/3", "2/3", 0.5]], "relaxed_in": "r²SCAN", "starting_structure": "a calculated one from the Materials Project"}, "values": {"resistivity_300K_microohm_cm": 44, "resistivity_by_axis_300K_microohm_cm": {"a": 80, "c": 24}, "resistivity_rise_300K_percent_per_K": 0.35, "resistivity_77K_microohm_cm": 8.2, "resistivity_of_8nm_wire_along_best_of_three_axes_300K_microohm_cm": 44, "current_weighted_mean_free_path_300K_nm": 21, "drude_lifetime_300K_fs": 36, "electronic_thermal_conductivity_by_wiedemann_franz_300K_W_per_m_K": 16, "plasma_energy_eV": 1.7, "plasma_energy_by_axis_eV": {"a": 1.2, "c": 2.5}, "root_mean_square_fermi_speed_1e6_m_per_s": 0.46, "states_of_both_spins_at_fermi_level_per_eV_per_atom": 0.12, "electron_phonon_coupling_lambda": 0.1, "transport_electron_phonon_coupling": 0.12, "phonon_energy_below_which_half_of_the_transport_coupling_lies_meV": 13, "phonon_energy_below_which_half_of_the_resistivity_at_77K_lies_meV": 12}, "ground_state": {"method": "r²SCAN", "program": "our DFT code", "energy_above_hull_meV_per_atom": 0, "magnetic_order_without_4f_moments": "none"}, "notes_on_the_results": {"notes": ["In μΩ cm, the resistivity is 1207 times the transport coupling, λ_tr, over the square of the plasma energy in eV, times 0.97 for how fully 300 K excites the phonons, and times 0.99 for the rest: the current favours the states that scatter least, and the bands change within kT of the Fermi level. The rise with temperature and the value at 77 K are by Ziman's formula, which at 77 K lay 10 to 80% above the full Boltzmann equation in our tests.", "The wire is a square one along c, the best of three directions at right angles, whose walls scatter every electron diffusely. Wires in other directions may differ: in our two tests on cubic metals, they gave up to 7% more in NiAl, and about twice as much in ReO₃.", "The mean free path isn't scaled to the converged plasma energy, and its convergence with the mesh for the Fermi surface wasn't checked. With an eighth of the points on the mesh for the Fermi surface, the resistivity comes out 3% lower, and changes by up to 5% along single directions, and the wire's differs by 2%. The full mesh's density of states is within 3% of the converged one. The phonons' own mesh wasn't refined. At q = (0, 0, 0.5) and q = (0.5, 0, 0.5) in the reciprocal axes of the cell that is given, where a distortion would double the primitive cell, the phonons are merely interpolated, so an instability there could be missed."]}, "run_times": {"this_property": ["Our DFT code, r²SCAN single point, 2 runs (9 atoms): 7 s (96 k-points) and 14 s (539 k-points) on 4 vCPUs (AMD EPYC).", "Our DFT code, r²SCAN relaxation (9 atoms, 243 k-points, 2 steps): 14 s on 4 vCPUs (AMD EPYC).", "Our DFT code, r²SCAN DFPT electron–phonon coupling with its ground state, Boltzmann resistivity and Eliashberg equations (9 atoms, 324 k-points, 12-point q-mesh, 6,144-point fine k- and q-mesh): 11 min on 60 vCPUs (AMD EPYC).", "Together these used 11 vCPU-hours."]}}